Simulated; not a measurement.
{"formula": "SnGeO4", "space_group": "I4_1md", "property": "spin–orbit splittings at the band edges", "method": {"name": "r²SCAN with spin–orbit coupling", "program": "dft", "known_error": "In our tests on 11 semiconductors with no atom heavier than tellurium, r²SCAN's split-off energies were typically 5% under the measured ones (in Carrier and Wei, arXiv:cond-mat/0403409), while its gaps are usually too narrow, and its spin splittings have had only one test against measurement (Sakano et al., arXiv:1205.3005)."}, "notes": ["The bands, and so the gap, were made self-consistent with spin–orbit coupling, with no atom moved.", "The remaining notes are on the crystal's structure and ground state.", "The gap of an oxide of Zn, Cd, In or tetravalent Sn in r²SCAN is often half the real one."], "structure": {"cell": {"a": 6.506, "c": 6.074}, "sites": [["Sn", "4a", 0, 0, 0], ["Ge", "4a", 0, 0, 0.497], ["O", "8b", 0, 0.1902, 0.2671], ["O", "8b", 0, 0.1944, 0.7327]], "relaxed_in": "r²SCAN", "starting_structure": "a calculated one from the Alexandria database"}, "values": {"r²SCAN_gap_without_the_coupling_eV": 1.92, "r²SCAN_gap_with_the_coupling_eV": 1.93, "valence_top_at": "Γ", "conduction_bottom_at": "Γ", "valence_spin_splitting_meV": 0, "valence_spin_splitting_coefficient_α_eV_Å": "under 0.05", "conduction_spin_splitting_meV": 0, "conduction_spin_splitting_coefficient_α_eV_Å": "under 0.05"}, "ground_state": {"method": "r²SCAN", "program": "dft", "energy_above_hull_meV_per_atom": 50, "magnetic_order": "none"}, "notes_on_the_results": {"notes": ["Without the coupling, neither edge is a threefold level that lies clear of the other bands, so no split-off energy is given.", "Spins at the valence edge: the band's two branches lie within 1 meV of each other. Near Γ they have no splitting that is linear in k, or one with a coefficient under 0.05 eV Å.", "Spins at the conduction edge: the band's two branches lie within 1 meV of each other. Near Γ they have no splitting that is linear in k, or one with a coefficient under 0.05 eV Å."]}, "run_times": {"this_property": ["r²SCAN+SOC single point with band energies (12 atoms, 4×4×4 k-mesh, with a search for the band edges over many further k-points): 16 s on 16 vCPUs (AMD EPYC)."]}}